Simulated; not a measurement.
{"film": "amorphous SnO₂", "defect": "an oxygen vacancy", "series": "Oxygen vacancies in amorphous SnO₂, from site to site", "method": "Plane-wave PAW DFT in our DFT code, at the one k-point (¼, ¼, ¼) and at the film's own fixed lattice. r²SCAN found the structures, with the middle of a smooth cutoff at 330 eV in the searches and then at 540 eV. HSE06, DD-PBE0 and HISS are single points at those structures, at 510 eV. DD-PBE0 has 1/ε∞ = 0.259 of exact exchange, by the film's calculated ε∞, and HISS is a double range-separated hybrid. An even number of electrons was relaxed without spin, and then tested for a lower magnetic state in r²SCAN, but in the hybrids only at saddles with a narrow gap. \"HSE06, relaxed\" is no single point, but has each structure converged again in HSE06. At each charge DFT relaxed starting structures about the site, and for a full shell that stayed there a learned potential proposed more. The lowest form at the site was taken, which needn't be the lowest in the cell. Where hops were searched, it then settled, step by step, into any lower minimum that it reaches with its electrons kept, either over less than 0.2 eV or, if that minimum is no hop away, by a way no higher than its lowest hop. Values are for the settled form unless they say otherwise. A vacancy lies at that O site of the perfect film which is left over when all O are matched to those by the least movement, so it can move while trapped electrons stay on some of the same metals. An ionised one often settles at another site, and its main level then includes that move. Annealing, which wasn't done, would let an ionised one find lower sites and the glass close up further about it, and so raise its levels. Where no other start held two electrons, some moved metals or an O by 1 to 3 Å to make room for them, and how fast such a form arises is unknown. A formation energy has the Fermi level at the conduction edge, counts O from ½O₂ and H from ½H₂ at rest, and has Kumagai and Oba's correction for a charge's images. A level (q/q′) is the Fermi level at which those charges tie. Levels are counted from the same method's conduction edge in the perfect cell, with its atoms at rest, so a negative one is in the gap and a positive one in the band. That edge is at Γ, from a 2×2×2 mesh. Electrons that spread over more than a quarter of the atoms are the band's, and give no value. Atoms' shares and charges, lengths and harmonic wavenumbers are r²SCAN's. A free energy adds the ideal gas and three modes for each atom that comes or goes, and no other change in the film's vibrations or edges. To see whether the glass itself had relaxed, each full shell's form was undone, with any missing O put back in the best of up to 25 holes. A form one hop away wasn't, and may include such a gain. It's the end of one of the lowest few hops, and others may end lower. A metal counts as bonded to O and to H within 2.6 and 2.35 Å for Sn. A bond to O is broken or made if it passes that by 0.15 Å on both sides. Coordinates are in Å from the O, the vacant site, the H or the middle of two H.", "film's_making": "The film is modelled by 6 cubic and periodic cells of 156 atoms, with no surface and no hydrogen of their own. They're fully oxidised (Sn at +4), so no cation dopes them, and they have no carriers. A learned potential cooled each from a melt, at 30 K/ps from 1,900 to 700 K, at no pressure. r²SCAN relaxed the cells to zero pressure, though a cube keeps a shear stress, mostly of 1 to 2 GPa, and aged them: it put a vacancy (neutral, and +2) or a proton at each O, or a hydride beside each metal atom, relaxed, undid that and relaxed again, and kept forms that were over 0.04 eV lower with no O–O or metal–metal bond. A wider search can still find lower ones. A sputtered or ALD film isn't made so, and its structure may differ.", "known_errors": "A random sample of defects was repeated, across some tens of amorphous oxides of In or Sn with various other cations. At the same structures, 34 r²SCAN levels differed in VASP by 0.03 eV, and 70 formation energies by 0.05 (root mean squares; 2 and 4% of the gap). From each method's conduction edge, 136 levels lay on average 0.53 eV higher in r²SCAN than in the RPA with G₀W₀'s edge, and 0.38 higher in HSE06 (20 and 14% of G₀W₀'s gap). DD-PBE0's and HISS's differed from the RPA's by 2 and 4% of it (root mean squares), though their gaps are 19 and 23% wider. None of those was a one-electron level, or that of a hydroxyl's own search. The following tests are of the same methods in amorphous In–Ga–Zn oxides, and not in this film. At 34 sites r²SCAN's search was repeated with twice the effort and another seed. Of their 60 forms, 49 kept their energy within 0.05 eV. Seven came out lower, by up to 0.4 eV (about 30% of r²SCAN's gap), and four higher, by up to 0.75. Forms in five compositions were relaxed again in cells eight times as large, in r²SCAN at the lower cutoff and with no new search. Some bare vacancies then gave their electrons to the band, and fell by 0.4 to 1.5 eV (30% of r²SCAN's gap or more), so the small cell can hold forms that a film wouldn't. They were all three neutral ones whose filled level lay within 0.3 eV of the conduction edge, three of 13 from there to 0.7, and seven of nine at +1 within 0.6, but none of 13 deeper forms. With electrons kept at the defect, 39 levels moved by 0.05 eV (root mean square; 4% of that gap), and 81 formation energies by 0.06, but 20 others, in which more than five atoms move over 0.5 Å, by 0.18 (15%). Where the ionised vacancy barely stays at its site, how far it settles depends on the search. ", "lab_check": "Nothing that this method gives for defects in this film has been checked against measurements. Against six measured amorphous oxides with Sn or Mg, HSE06's gaps were on average 31% too narrow, and HISS's and DD-PBE0's 12 and 15% off (root mean squares). What follows is of the same method in oxides of In, Ga and Zn alone. We found no measured thermodynamic level or formation energy of this defect in an amorphous film, so those and their trends with composition are unchecked. In crystalline ZnO, each method makes the vacancy deep, with no stable +1 charge, as is observed. Its filled level's depth there was 32% (1.0 eV) less than its absorption peak's energy in HSE06, which misses our bar of 0.8 eV, and 9 to 11% less in DD-PBE0 and HISS. With no bar set, 53 neutral vacancies' filled levels in amorphous InGaZnO₄ were compared with the mean optical depths of states in two sorts of transistor, which were put down to vacancies only by comparison with DFT. On average HSE06's were 17 and 31% too shallow, DD-PBE0's 36 and 13% too deep, and HISS's within 15%. HSE06's gap of amorphous InGaZnO₄ is 21% under measured ones, and DD-PBE0's and HISS's are 8 to 9% over.", "cell": {"atoms": "Sn52 O104", "side_Å": 12.71, "film's_density_g/cm³": 6.41}, "site": "cell 3, site 76 (Sn3), an O that was chosen at random, apart from its cell's others", "that_O_in_the_perfect_film": {"its_metals_(and_how_many_O_each_has)": "Sn at 2.04 Å (6 O), Sn at 2.05 Å (6 O), Sn at 2.14 Å (7 O)", "Bader_charge_e": -1.27, "electron's_potential_energy_over_the_mean_at_O_eV": 0.32, "atoms_within_3.5_Å_xyz": "O 0.00 0.00 0.00; Sn 0.38 -1.74 1.01; Sn 0.72 1.58 1.10; Sn 1.27 -0.17 -1.71; O 1.77 -0.05 1.78; O 1.79 -1.83 -0.48; O -0.54 -1.29 -2.28; O 1.97 1.74 -0.54; O -2.61 -0.04 -0.69; O -0.04 1.22 -2.42; O -0.92 2.57 0.06; O -0.97 1.19 2.32; Sn -2.43 1.36 0.79; O -1.32 -2.57 0.13; Sn -1.88 0.21 -2.64; O -0.42 -1.90 2.78"}, "cell's_gap_eV": {"r²SCAN": 1.1, "HSE06": 2.09, "DD-PBE0": 2.88, "HISS": 3.09, "HSE06, relaxed": 2.17}, "calculated_static_permittivity_in_the_correction": 13.4, "charges": [{"charge": "+2", "starting_structures": "27, of which 2 went to another place or bonding", "has_settled_at_another_O_site": {"its_metals_(and_how_many_O_each_has)": "Sn at 2.01 Å (6 O), Sn at 2.06 Å (6 O), Sn at 2.32 Å (6 O)", "Bader_charge_e": -1.3, "electron's_potential_energy_over_the_mean_at_O_eV": 0.67}, "from_the_chosen_site_Å": 2.51, "film's_change": {"furthest_move": "O by 2.02 Å", "move_over_0.5_Å": "2 O", "bonds_broken": "1 Sn–O", "bonds_made": "3 Sn–O"}, "atoms_within_3.5_Å_xyz": "O -1.30 0.04 -1.55; Sn 1.73 -0.42 1.48; O -0.08 0.04 2.37; Sn -1.25 1.93 -0.83; O 2.16 -1.14 -0.39; Sn -1.52 -1.91 -0.95; O 0.78 -2.29 1.38; O -2.10 -1.64 0.87; O -0.03 -1.92 -2.38; O 0.15 2.04 -2.28; O -2.79 1.29 0.44; O -0.20 3.09 0.34; Sn -0.95 -1.84 2.47; O 2.35 1.51 1.80; O 2.83 1.40 -1.43", "formation_energy_eV": {"r²SCAN": 1.61, "HSE06": 1.49, "DD-PBE0": 2.18, "HISS": 2.36, "HSE06, relaxed": 1.56}, "of_which_the_images'_correction_in_r²SCAN_eV": 0.41, "a_lower_form_one_hop_away": {"hop": "the vacancy moves", "barrier_in_r²SCAN_eV": 0.66, "formation_energy_eV": {"r²SCAN": 1.35, "HSE06": 1.37, "DD-PBE0": 2.08, "HISS": 2.47, "HSE06, relaxed": 1.46}}, "formation_energy_at_the_chosen_site,_before_it_settles_eV": {"r²SCAN": 2.07, "HSE06": 2.13, "DD-PBE0": 2.83, "HISS": 3.21, "HSE06, relaxed": 2.2}}, {"charge": "+1", "starting_structures": "2, of which 2 gave electrons to the conduction band", "no_form": "r²SCAN found none here, and the hybrids weren't tried."}, {"charge": "0", "starting_structures": "75, of which 56 gave electrons to the conduction band, 2 trapped their charge elsewhere in the film and 6 went to another place or bonding", "trapped_electrons": {"of_the_highest_filled_level": "Sn with 4 O has 23% (and gains 0.80 e), Sn with 5 O has 9% (and gains 0.36 e)", "closest_of_those_metals": "Sn–Sn at 2.73 Å, against 5.19 in the perfect film"}, "film's_change": {"furthest_move": "Sn by 2.86 Å", "move_over_0.5_Å": "5 Sn and 10 O", "bonds_broken": "10 Sn–O", "bonds_made": "9 Sn–O"}, "atoms_within_3.5_Å_xyz": "O 0.95 -0.17 1.39; Sn 1.25 -0.23 -2.10; Sn 0.45 1.88 1.60; O -2.44 -0.05 -0.60; Sn 2.60 -0.11 0.27; O -0.58 -1.24 -2.27; O -0.13 1.30 -2.31; O 1.86 1.90 -0.08; O -0.96 2.51 0.18; Sn 0.39 -2.37 1.32; O -1.25 0.87 2.28; O 1.83 -2.14 -0.13; O -1.31 -2.53 0.17; Sn -2.60 1.38 0.82; Sn -1.93 0.28 -2.61", "trapped_electrons'_Kohn–Sham_level_eV": {"r²SCAN": -0.62, "HSE06": -1.19, "DD-PBE0": -1.91, "HISS": -1.76, "HSE06, relaxed": -1.38}, "formation_energy_eV": {"r²SCAN": 5.72, "HSE06": 5.25, "DD-PBE0": 5.3, "HISS": 5.82, "HSE06, relaxed": 5.19}}], "level_(+2/0)_from_the_conduction_edge_eV": {"r²SCAN": 2.05, "HSE06": 1.88, "DD-PBE0": 1.56, "HISS": 1.73, "HSE06, relaxed": 1.81}, "that_level_with_the_lower_forms_one_hop_away_eV": {"r²SCAN": 2.19, "HSE06": 1.94, "DD-PBE0": 1.61, "HISS": 1.67, "HSE06, relaxed": 1.86}, "stable_charge_at_the_conduction_edge,_before_any_hop": {"r²SCAN": "+2", "HSE06": "+2", "DD-PBE0": "+2", "HISS": "+2", "HSE06, relaxed": "+2"}, "those_methods_agree_on_it": true, "levels_with_every_charge_at_the_chosen_site_eV": {"(+2/0)": {"r²SCAN": 1.82, "HSE06": 1.56, "DD-PBE0": 1.23, "HISS": 1.3, "HSE06, relaxed": 1.49}}, "notes": ["At charge 0, r²SCAN's search found a way under 0.2 eV high on which it gives electrons to the conduction band.", "At charge 0, a start whose charge was trapped further off, and so doesn't count as this defect's, lay 0.8 eV lower in the search.", "At charge 0, the first starts gave no form, so further ones moved metals or an O by 1 to 3 Å, and how fast this one arises is unknown.", "At charge 0, a start in which the vacancy went to another site lay 2.8 eV lower in the search."], "note_on_the_runs": "A run of rough relaxations has up to four, with the time of all and the steps of the longest.", "run_times": ["rough r²SCAN relaxations of a search, in our DFT code, 40 runs (155 to 156 atoms): 52 to 2,880 s each on 4 vCPUs (AMD EPYC, AMD EPYC 9755, Intel Xeon).", "relaxations with a learned potential, and not DFT, 2 runs (155 atoms): 4 to 7 s each on one shared H100.", "r²SCAN relaxation and single point, in our DFT code, 5 runs (155 to 156 atoms): 180 to 259 s each on 8 vCPUs (AMD EPYC 9755, Intel Xeon).", "single points in HSE06, DD-PBE0, HISS, with the search for lower states, in our DFT code, 4 runs (155 to 156 atoms): 34 to 46 s each on one H100.", "HSE06 relaxation and single point, in our DFT code, 4 runs (155 to 156 atoms): 19 to 29 s each on one H100.", "the molecule O₂ in each method, in our DFT code (2 atoms): 82 s on one H200.", "r²SCAN force constants by finite differences, in our DFT code (156 atoms): 207 s on 8 vCPUs (AMD EPYC 9755).", "single points in r²SCAN, HSE06, DD-PBE0, HISS, with the search for lower states, in our DFT code (156 atoms): 111 s on one H100.", "single points in HSE06, with the search for lower states, in our DFT code (156 atoms): 38 s on one H100."]}